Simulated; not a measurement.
{"formula": "CuAlSnSe4", "space_group": "I-4", "property": "Pockels effect", "method": {"name": "r²SCAN perturbation theory for χ⁽²⁾, the Raman tensors and the Born charges, and r²SCAN+rVV10 finite displacements for the vibrations at Γ, in a clamped cell at 0 K and at low optical frequency", "program": "The DFT code, with our own scripts for combining those by Veithen, Gonze and Ghosez's formula", "known_error": "In our tests on three crystals whose gaps in r²SCAN are under 1.5 eV, CdSe's r was 0.9 times the measured one, GaAs's 1.4 times, and CuCl's had the wrong sign."}, "notes": ["r is in Voigt's notation, with x, y and z along a, b and c. Symmetry gives the entries that aren't listed, and all change sign in the inverted crystal.", "Each largest value is over all polarisations of the light and directions of the field. The field's sense, which isn't given, is the one that makes r positive, and its parts' signs follow that.", "A field E changes the refractive index n by −n³rE/2.", "Copper's filled 3d levels lie too high in r²SCAN, which often makes the gap far too narrow, so the electrons' response may be several times too large.", "The values leave out spin–orbit coupling.", "The remaining notes are on the crystal's structure and ground state.", "r²SCAN+rVV10 puts Cu's and Ag's filled d levels too high, so such a compound's gap is typically 0.6 to 1.1 eV too narrow, and can close."], "structure": {"cell": {"a": 5.561, "c": 11.12}, "sites": [["Cu", "2a", 0, 0, 0], ["Al", "2b", 0, 0, 0.5], ["Sn", "2c", 0, 0.5, 0.25], ["Se", "8g", 0.2257, 0.2719, 0.6244]], "relaxed_in": "r²SCAN+rVV10", "starting_structure": "a calculated one from the Materials Project"}, "values": {"largest_r_pm_per_V": 6.59, "largest_n3r_pm_per_V": 157, "largest_n3r_over_the_permittivity_along_the_field_pm_per_V": 15.2, "of_the_largest_r": {"light_polarised": "at θ = 52° from z and φ = 38° from x", "field": "at θ = 60° from z and φ = 35° from x", "electrons_part_pm_per_V": 5.59, "ions_part_pm_per_V": 0.99, "clamped_permittivity_along_the_field": 10.4, "vibrations_that_give_most": [{"frequency_cm-1": 165, "part_pm_per_V": 0.71, "kinetic_energy": "51% on Cu and 47% on Se"}, {"frequency_cm-1": 222, "part_pm_per_V": -0.41, "kinetic_energy": "64% on Se and 36% on Sn"}, {"frequency_cm-1": 121, "part_pm_per_V": 0.35, "kinetic_energy": "63% on Se and 25% on Sn"}]}, "r_pm_per_V": {"r41": -5.67, "r63": -5.12, "r51": -1.63, "r13": -1.19}, "electrons_parts_pm_per_V": {"r41": -4.6, "r63": -4.88, "r51": -1.32, "r13": -1.4}, "ions_parts_pm_per_V": {"r41": -1.07, "r63": -0.23, "r51": -0.31, "r13": 0.21}, "refractive_indices_for_light_polarised": {"across c": 2.842, "along c": 2.928}}, "ground_state": {"method": "r²SCAN+rVV10", "program": "dft", "energy_above_hull_meV_per_atom": 11, "magnetic_order": "none"}, "notes_on_the_results": {"notes": ["The electrons' response keeps r²SCAN's own gap, which is about 0.9 eV on its k-mesh, though a mesh can miss the band edges. The cell is clamped, as above its acoustic resonances, so the part that a piezoelectric strain adds is left out.", "The product n³r is largest for about the same light and field as r.", "The ratio of n³r to the clamped permittivity along the field is largest for about the same light and field as n³r. That permittivity is 10.2."]}, "run_times": {"this_property": ["r²SCAN DFPT Raman tensors and χ⁽²⁾ with their ground state (7 atoms, 4×4×4 k-mesh, 9×9×9 k-mesh for the density and further k-points of its own for the field's response): 5.6 min on 16 vCPUs (Intel Xeon).", "r²SCAN+rVV10 finite-difference Γ-point phonons with their ground state (7 atoms, 128 k-points): 33 s on 16 vCPUs (AMD EPYC).", "r²SCAN DFPT permittivity and Born charges with their ground state (7 atoms, 128 k-points, 432-point k-mesh for the density and further k-points of its own for the field's response): 56 s on 16 vCPUs (AMD EPYC).", "Together these used 1.9 vCPU-hours."]}}